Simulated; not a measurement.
{"formula": "Ce3Al", "space_group": "P6_3/mmc", "property": "a calculation that gave no result", "of": "the elastic constants, and the bulk, shear and Young's moduli, in HSE06", "method": {"name": "small strains in HSE06, starting from the crystal as relaxed in HSE06", "program": "dft", "in_general": "The crystal is relaxed in HSE06, with D3 dispersion if its ground state is in HSE06+D3 or has layers, chains or molecules, and strained slightly along each independent direction, in its magnetic order. Each cell's atoms are relaxed on a coarse k-mesh, and r²SCAN's change of stress on a fine one corrects for that, except in magnetic, correlated or nearly gapless insulators. The moduli are Hill's means at 0 K. The DFT code relaxes the crystal and each strained cell's atoms, and gives the stresses. Our own scripts combine them and fit the constants."}, "notes": ["Its times may leave out other runs that it had begun."], "structure": {"cell": {"a": 7.151, "c": 5.453}, "sites": [["Ce", "6h", 0.82, 0.64, 0.25], ["Al", "2c", "1/3", "2/3", 0.25]], "relaxed_in": "HSE06", "starting_structure": "a measured one from the Crystallography Open Database"}, "notes_on_the_results": {"notes": ["The electrons did not reach self-consistency."]}, "run_times": {"this_calculation": ["r²SCAN relaxation in a fixed cell for the elastic constants, 3 runs (8 atoms, 1,300 k-points, spin-polarised, 3 steps): 63 s to 2.2 min each on 16 vCPUs (AMD EPYC), summing to 5.2 min.", "r²SCAN relaxation in a fixed cell for the elastic constants, with its SCF unconverged, 4 runs (8 atoms, 1,300 k-points, spin-polarised): 6.7 to 34 min each on 16 vCPUs, summing to 78 min.", "Together these used 22 vCPU-hours."]}}